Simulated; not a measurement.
{"formula": "C3H6N8", "space_group": "P-1", "property": "orbital make-up of the electronic states", "method": {"name": "r²SCAN+rVV10, with Löwdin's projections of the states", "program": "our DFT code", "known_error": "In our tests on 61 crystals, our DFT code and VASP agreed within 0.05 eV on a centre and 1 point on a share nine times in ten, but another choice of orbitals often changes a share by 10 to 60% of itself, and typically moves a centre by 0.1 eV, or by 0.3 for an early metal's d and 0.7 for a metal's p."}, "notes": ["Our DFT code projects the states on free atoms' orbitals, made orthogonal by Löwdin's method, and our own script averages over energy, so counts and shares are approximate.", "A shell's centre is the mean energy of the middle 80% of its filled states, over all its element's atoms, and its marks are the means around their 10% and 90% points. Its count includes its share of the bonds, so a formally empty shell has one too.", "Energies are from the valence-band top, and states are counted down to −12 eV. A shell may have gaps between its marks, so its centre is a mean and needn't be a level. Weight in a distant band can pull a mark far out, and the centre too.", "The shares of the highest filled and the lowest empty state are means over any states that are degenerate with them. Those within 0.3 eV can differ, since a flatter band nearby can outweigh that state.", "The rest of the states lies in shells that aren't named, such as most elements' outer s, or in no orbital, as between the atoms.", "The remaining notes are on the crystal's structure and ground state.", "In a crystal of molecules, the gap in r²SCAN+rVV10 was typically 35 to 45% narrower than by G₀W₀ in our tests."], "caution": "Some of these results are doubtful; see the notes after them.", "values": {"filled_shells": {"C 2p": {"electrons_per_atom": 1.8, "centre_eV": -6.67, "lower_mark_eV": -10.4, "upper_mark_eV": -1.9}, "H 1s": {"electrons_per_atom": 0.5, "centre_eV": -8.09, "lower_mark_eV": -10.5, "upper_mark_eV": -5.3}, "N 2p": {"electrons_per_atom": 3.6, "centre_eV": -5.46, "lower_mark_eV": -10.1, "upper_mark_eV": -1.1}}, "shares_within_0.3_eV_of_the_valence_band_top_percent": {"N 2p": 85, "C 2p": 12, "H 1s": 1, "the rest": 3}, "shares_within_0.3_eV_of_the_conduction_band_bottom_percent": {"N 2p": 47, "C 2p": 41, "H 1s": 3, "the rest": 9}, "shares_of_the_highest_filled_state_percent": {"N 2p": 85, "C 2p": 11, "H 1s": 1, "the rest": 2}, "shares_of_the_lowest_empty_state_percent": {"N 2p": 48, "C 2p": 40, "H 1s": 3, "the rest": 9}}, "structure": {"cell": {"a": 6.129, "b": 6.952, "c": 7.858, "alpha": 78.02, "beta": 68.63, "gamma": 63.84}, "sites": [["C", "2i", 0.0259, 0.1654, 0.2531], ["C", "2i", 0.2319, 0.2941, 0.7869], ["C", "2i", 0.3226, 0.247, 0.0433], ["H", "2i", 0.1736, 0.292, 0.5467], ["H", "2i", 0.2051, 0.953, 0.5414], ["H", "2i", 0.2391, 0.746, 0.1954], ["H", "2i", 0.2849, 0.8753, 0.7415], ["H", "2i", 0.4296, 0.3466, 0.5293], ["H", "2i", 0.4308, 0.4934, 0.2126], ["N", "2i", 0.0446, 0.2464, 0.9117], ["N", "2i", 0.109, 0.2171, 0.0704], ["N", "2i", 0.1909, 0.159, 0.3287], ["N", "2i", 0.1957, 0.8598, 0.6613], ["N", "2i", 0.2607, 0.3388, 0.6088], ["N", "2i", 0.3864, 0.2123, 0.1918], ["N", "2i", 0.3909, 0.6454, 0.2401], ["N", "2i", 0.4012, 0.3025, 0.8607]], "relaxed_in": "r²SCAN+rVV10", "starting_structure": "a measured one from the Crystallography Open Database"}, "ground_state": {"method": "r²SCAN+rVV10", "program": "our DFT code", "energy_above_hull_meV_per_atom": 246, "magnetic_order": "none"}, "notes_on_the_results": {"notes": ["What a shell has below the lowest energy that is counted, as in the 2s bands of N, O and F, is left out, so its count can be short. That limit may run through a band here, so the marks and centres of C 2p, H 1s and N 2p may depend on it."]}, "run_times": {"this_property": ["Our DFT code, r²SCAN+rVV10 single point with density of states (34 atoms, 80 k-points, 792-point k-mesh for the density of states): 79 s on 16 vCPUs (AMD EPYC)."]}}